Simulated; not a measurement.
{"formula": "LaAl3", "space_group": "P6_3/mmc", "property": "relaxed structure and ground state", "method": {"name": "rev-vdW-DF2", "program": "VASP 6.6.1", "in_general": "The crystal is relaxed with density functional theory in VASP, a plane-wave PAW code, using rev-vdW-DF2, a nonlocal van der Waals functional, with spin. DFT starts from a learned potential's guess (PET-MAD or PET-OMat) where that lies near the starting structure, and from the starting structure too where the guess goes far. A few collinear magnetic orders are tried wherever a moment survives, and the relaxation keeps the starting symmetry unless such an order lowers it. All this is at 0 K, for perfectly ordered crystals, without zero-point energy, spin–orbit coupling or a Hubbard U. VASP gives the energies, forces and stresses, and our own optimiser moves the atoms and the cell, with the stress corrected for the finite cutoff."}, "structure": {"cell": {"a": 6.67, "c": 4.598}, "sites": [["La", "2c", "1/3", "2/3", 0.25], ["Al", "6h", 0.8612, 0.7224, 0.25]], "relaxed_in": "rev-vdW-DF2", "starting_structure": "a calculated one from the Materials Project", "before_relaxation": {"space_group": "P6_3/mmc", "cell": {"a": 6.695, "c": 4.622}, "sites": [["La", "2c", "1/3", "2/3", 0.25], ["Al", "6h", 0.8645, 0.729, 0.25]]}}, "values": {"volume_Å3_per_atom": 22.15, "density_g_per_cm3": 4.12, "formation_energy_eV_per_atom": -0.465, "band_gap_eV": 0.0, "magnetic_order": "none"}, "notes_on_the_results": {"notes": ["Relaxed LaAl₃: space group P6_3/mmc, 8 atoms in the primitive cell, 22.15 Å³ per atom, 4.12 g/cm³", "Neighbours: La has 12 Al (6 at 3.21 and 6 at 3.35 Å) [distorted anticuboctahedron]. Al has 6 Al (2 at 2.78 and 4 at 2.80 Å) and 4 La (2 at 3.21 and 2 at 3.35 Å).", "Formation energy: −0.465 eV per atom, from double hcp La (space group P6_3/mmc) and fcc Al (space group Fm-3m).", "Magnetism: no moments survive from a start with parallel spins.", "Band gap (rev-vdW-DF2): none, so it is a metal. The density of states at the Fermi level, averaged over about 0.1 eV, is 0.38 per eV per atom."]}, "run_times": {"this_calculation": ["VASP, rev-vdW-DF2 single point, 2 runs (8 atoms): 32 s (36 k-points, spin-polarised, light settings) and 46 s (324 k-points) on 16 vCPUs (AMD EPYC).", "The learned potential PET-OMat, finite-difference Hessian to precondition DFT's relaxation, 2 runs (8 atoms): 9 s each on 4 vCPUs (AMD EPYC).", "VASP, rev-vdW-DF2 relaxation, 2 runs (8 atoms): 1.7 min (175 k-points, 5 steps) and 2.5 min (324 k-points, 4 steps) on 16 vCPUs (AMD EPYC).", "VASP, rev-vdW-DF2 single point with band energies (8 atoms, 324 k-points, bands at 78 k-points): 67 s on 16 vCPUs (AMD EPYC).", "Together these used 1.8 vCPU-hours."]}}